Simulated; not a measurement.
{"step": "RhCp(CO)2* → RhCp(CO)* + CO*", "covered_by": "CO*, 9 in the cell, or 5.7 a nm²", "abbreviations": {"Cp": "cyclopentadienyl, C5H5"}, "face": "Rh(111)", "about": "Part of a network of reactions for the thermal atomic layer deposition of Rh on itself. The slab was cut from the crystal at rev-vdW-DF2's lattice (a = 3.811 Å), and is 6.6 Å thick, with its lowest 50% of atoms held. In rev-vdW-DF2's tests of this slab with Cl, CO and an adatom, a finer k-mesh than the energies' moved an energy of adsorption by up to 0.01 eV (0.6%), a wider cell (where the site was the same) by 0.04 eV (2.1%), and more held layers by 0.06 eV (3.0%), where the percentages are of those energies' mean size. The clean slab has no moment in rev-vdW-DF2, but r²SCAN+rVV10 has a magnetic state that is 3 meV an atom lower, which isn't used.", "method": "Plane-wave PAW DFT in our DFT code. rev-vdW-DF2 made the structures and vibrations, from starts that learned potentials proposed, and r²SCAN+rVV10, optB88-vdW and RPBE are single points on those structures. optB88-vdW is close kin to rev-vdW-DF2, so their agreement shows little. RPBE has no dispersion, so it binds large fragments too weakly, to the slab and to each other. A star marks what is adsorbed. Energies are electronic, with no zero-point energy unless they say so. PET-MAD ran with D3 dispersion. The slab is Rh100, with its lowest 50 atoms held, in a cell of 1.57 nm² by 25 Å, with a dipole correction. Its k-mesh is 2×2 shifted for structures and 3×3 for energies, which are extrapolated from a Gaussian smearing of 0.2 eV. Each energy had a search for lower electronic states. rev-vdW-DF2's also tested for a magnet, and the other methods have spin only where it found one. In a bond or a structure the slab's atoms are marked (s) and the layer's (l), and z is from the slab's highest atom under the layer alone. Atoms count as bonded within 1.22 times the sum of their covalent radii plus 0.1 Å, and hollows of different stacking aren't told apart. Wavenumbers are with the slab held still, so by the reduced mass the stretch of a bond to one of its atoms is too low, by up to about half where that atom is much the lighter. The layer is held still too, so the stretch of a heavy atom's bond to one of its light atoms can be several times too low. The layer's copies are spectators, and whatever the equation names is added to them. Every structure has that same count, which stay whole on the slab but are arranged anew, and its energy is taken against the layer alone, as its own search arranged it, which needn't be the lowest way. What is added can squeeze the spectators into the rest of a small cell, which can cost more than on a wide face at this coverage. Only a metal atom that is added, bare or in a complex, may bond to spectators, and not if one of its ligands is their like. Any other bond to one counts as another species, and so as another step. Whether such a layer would form, or last at a process's temperature, isn't tested here. Each reactant and product is at its lowest found, in a cell of its own with the whole layer. But RhCp(CO)2* was sought by landing the free molecule, so a lower form may lie behind a barrier. A path may pass through such a form, and the values still count from the given one.", "the_layer_alone_in_rev-vdW-DF2": {"copies_by_their_bonds": {"C to 3 Rh": 9}}, "search": "The learned potential PET-MAD began 18 scans and 40 guesses with the bonds half made, tried tops in 64 further arrangements of the spectators, and refined the lowest. DFT tried 3 of its lowest paths, and a lower one may exist. Moves between sites, of the spectators too, are taken to be faster than the step.", "known_errors": ["Against 15 barriers of small molecules on Ru, Rh, Ir and NiAl, derived from measurements (three are those of functionals that match molecular beams, one of them RPBE), the mean absolute error was 0.41 eV (46% of the mean size) in rev-vdW-DF2, 0.50 (55%) in r²SCAN+rVV10, 0.35 (39%) in optB88-vdW and 0.16 (18%) in RPBE. On average rev-vdW-DF2 put the 7 from the gas 0.56 eV (77%) too low, the 5 splittings on the surface 0.29 eV (31%) too low and the 3 recombinations 0.28 eV (22%) too high. In rev-vdW-DF2, 29 differences between them of over 0.2 eV (0.87 on average) were 58% off, and 86% had the right sign. So rev-vdW-DF2 missed our pass mark (0.2 eV and 25%, with differences under 50% off and 85% right in sign). RPBE met it. Trends between faces are barely tested. No measured case had a halogen, a precursor or a large ligand, or was on Mo or a silicide.", "In all 26 whole reactions that were checked against tabulated enthalpies (of metal halides, carbonyls and RuO₄), all four methods put the way from the gaseous precursor to the film too far uphill, by a mean 1.6 to 1.9 eV a molecule (47% to 57% of the mean size). Their spread doesn't show this error, and how it's shared among the steps is unknown.", "That check is of clean faces. Among spectators only two values were checked, water's binding among O on Ru and CO's barrier to burning among O on Rh (with 0.44 of a layer, against the measured 0.5), and the mean absolute error was 0.18 eV (20% of the mean size) in rev-vdW-DF2, 0.33 (37%) in r²SCAN+rVV10, 0.18 (21%) in optB88-vdW and 0.27 (30%) in RPBE. These are too few for a pass.", "A lower arrangement may exist. A fragment that is no step's reactant has seldom had such a start.", "Of 161 random states and tops on covered faces, a search twice as long from another seed found one lower by over 0.1 eV for 29 (18%), by 1.12 eV at most, and only a higher one for 25. It found one for 1 of the 2 that had none.", "In 14 random cases with no spin in the narrower cells, VASP's r²SCAN+rVV10 gave the saddles' heights over their two ends within 0.008 eV of this program's on average (1.0% of their mean size), and 0.04 eV at worst."], "outcome": "The top is a saddle that was converged on DFT's forces, with a negative curvature along its mode. DFT relaxations from its two sides gave the structures before and after it. Those could stop at 0.05 eV/Å, so either may be a shelf and no true minimum.", "top_above_the_reactants_eV": {"covered": {"rev-vdW-DF2": 0.02, "r²SCAN+rVV10": 0.0, "optB88-vdW": 0.02, "RPBE": 0.0, "range": "0.02 eV, of values near zero (0.02 eV without RPBE)"}}, "top_above_the_free_molecule_eV": {"covered": {"rev-vdW-DF2": -3.37, "r²SCAN+rVV10": -3.92, "optB88-vdW": -3.45, "RPBE": -1.11, "range": "2.81 eV, 95% of their mean size (0.55 eV without RPBE)", "signs": "agree"}, "clean": {"rev-vdW-DF2": -3.12, "r²SCAN+rVV10": -3.6, "optB88-vdW": -3.13, "RPBE": -1.39}}, "rise_of_the_top_from_the_clean_face_eV": {"rev-vdW-DF2": -0.24, "r²SCAN+rVV10": -0.32, "optB88-vdW": -0.32, "RPBE": 0.28, "range": "0.60 eV, 207% of their mean size (0.08 eV without RPBE)", "signs": "differ, but only by RPBE's"}, "entrance": "PET-MAD pressed the molecule through the layer onto the slab and lifted it off in several ways, and DFT relaxed only the highest point of the lowest one or two, with the height of its centre held and springs that keep its bonds from stretching far, which can raise it. A point whose layer then moved by over 0.8 Å is passed over, so the easiest way in may be lower. It lay 3.7 Å from the slab, and at -0.53 eV against the free molecule in rev-vdW-DF2. So no clear barrier over the gas was seen, but the potential may hide one further in.", "rates": {"about": "By transition-state theory, at kT/h over the highest in free energy of the top and the two sides, with no tunnelling, diffusion or count of equivalent paths. Where two fragments meet, a constant is per site, and is to be multiplied by both coverages. The adsorbate's atoms vibrate harmonically on a rigid slab, with imaginary modes and those under 50 cm⁻¹ raised to that, which understates the entropy of what is loosely bound. They leave out the layer's own vibrations and the entropy of its arrangements. The products apart have no energy here, so no rise to them is counted.", "°C": [200, 300, 400], "forward": {"rev-vdW-DF2_zero_point_change_to_the_top_eV": 0.0, "rev-vdW-DF2_prefactor_over_the_top_at_300_°C_per_s": "3.6e+12", "log10_rate_constant_per_s": {"rev-vdW-DF2": [12.4, 12.4, 12.5], "r²SCAN+rVV10": [12.6, 12.6, 12.6], "optB88-vdW": [12.4, 12.4, 12.5], "RPBE": [12.6, 12.6, 12.6], "range": [0.2, 0.2, 0.1], "range_without_RPBE": [0.2, 0.2, 0.1]}}, "from_the_gas": {"about": "Of an ideal gas that is trapped at every collision, and then either leaves or takes this step, on 15 sites a nm². It assumes a free way to where the path begins, which may be a ready hole in the layer, so the real chance may be orders of magnitude lower.", "collisions_per_site_and_s_at_10_Pa": [5400.0, 4900.0, 4500.0], "log10_chance_per_collision_if_the_way_in_is_free": {"rev-vdW-DF2": [0.0, 0.0, 0.0], "r²SCAN+rVV10": [0.0, 0.0, 0.0], "optB88-vdW": [0.0, 0.0, 0.0], "RPBE": [0.0, 0.0, 0.0], "range": [0.0, 0.0, 0.0], "range_without_RPBE": [0.0, 0.0, 0.0]}}}, "in_rev-vdW-DF2": {"apart": {"RhCp(CO)2*": "Rh to 3 Rh; C to 1 Rh (×2)"}, "along_the_path": {"before": {"eV_against_the_top_on_the_structures_mesh": -0.03, "parting_Rh1–C14_Å": 2.14, "bonded": "Rh to 3 Rh; C to 1 Rh (×2)"}, "top": {"eV_against_the_top_on_the_structures_mesh": 0.0, "parting_Rh1–C14_Å": 2.47, "bonded": "Rh to 3 Rh; C to 1 Rh (×2)"}, "after": {"eV_against_the_top_on_the_structures_mesh": -0.38, "parting_Rh1–C14_Å": 3.86, "bonded": "Rh to 4 Rh; C to 1 Rh; C to 3 Rh"}}, "at_the_top": {"bonds_to_the_slab_Å": {"Rh1–Rh(s)": [2.56, 2.69, 2.82], "C12–Rh(s)": [1.95], "C14–Rh(s)": [1.87]}, "own_bonds_Å": {"Rh1–C2": 2.23, "Rh1–C4": 2.22, "C2–C4": 1.44, "Rh1–C6": 2.26, "C4–C6": 1.43, "Rh1–C8": 2.23, "C6–C8": 1.43, "Rh1–C10": 2.24, "C2–C10": 1.42, "C8–C10": 1.44, "Rh1–C12": 2.06, "C12–O13": 1.18, "Rh1–C14": 2.47, "C14–O15": 1.16}, "bader_charge_e": 0.33, "bader_charges_e": {"Rh1": 0.41, "C2": -0.05, "C4": -0.06, "C6": -0.06, "C8": -0.07, "C10": -0.06, "C12": 0.85, "O13": -1.07, "C14": 0.91, "O15": -1.08}, "work_function_eV": {"the_layer_alone": 6.86, "with_it": 5.86}, "wavenumbers_cm-1": "93i 59 66 75 88 94 117 140 156 230 268 300 325 332 368 403 428 444 475 540 542 799 801 815 839 873 925 935 986 1001 1039 1045 1106 1245 1323 1335 1393 1414 1824 1922 3143 3151 3156 3165 3176", "to_the_nearest_spectators_Å": ["H9–O(l) 2.36", "H7–O(l) 2.43", "H3–O(l) 2.61"], "structure_Å": "Rh1 0.00 0.00 2.12; C2 0.24 1.04 4.07; H3 1.16 1.58 4.30; C4 -0.88 1.61 3.37; H5 -0.97 2.64 3.04; C6 -1.87 0.59 3.24; H7 -2.86 0.70 2.80; C8 -1.34 -0.62 3.79; H9 -1.83 -1.59 3.80; C10 -0.04 -0.32 4.33; H11 0.63 -1.03 4.82; C12 2.05 0.15 1.94; O13 2.91 0.08 2.74; C14 0.52 -2.41 1.92; O15 0.72 -2.98 2.91; Rh(s) -1.10 0.38 -0.17; Rh(s) 0.29 -1.96 0.12; Rh(s) 1.67 0.37 0.04; O(l) -2.36 -3.48 2.50; O(l) -4.97 -0.47 2.53; O(l) 1.67 3.41 2.51"}}, "run_times": ["a search for a fragment's layers with the learned potential PET-MAD (162 atoms): 3,281 s on 16 vCPUs (AMD EPYC).", "anneals by molecular dynamics, and relaxations with a learned potential, and not DFT (118 atoms): 119 s on one shared H100.", "relaxations with a learned potential, and not DFT (118 atoms): 2 s on one shared H100.", "rev-vdW-DF2 relaxation of a slab in our DFT code, 4 runs (118 atoms): 148 to 1,410 s each on 16 vCPUs (AMD EPYC, Intel Xeon).", "rev-vdW-DF2 single point on a slab in our DFT code, with a search for lower electronic states, 3 runs (118 to 133 atoms): 72 to 1,132 s each on 16 vCPUs (AMD EPYC).", "a search for a fragment's poses with the learned potential PET-MAD (115 atoms): 945 s on 16 vCPUs (AMD EPYC).", "a search for a step's saddles with the learned potential PET-MAD, 2 runs (115 to 133 atoms): 1,396 to 1,702 s each on 16 vCPUs (AMD EPYC, Intel Xeon).", "a search for a fragment's poses among spectators with the learned potential PET-MAD (133 atoms): 1,522 s on 16 vCPUs (AMD EPYC).", "rev-vdW-DF2 search for a saddle and its ends in our DFT code, with the learned potential PET-MAD choosing the steps (133 atoms): 2,248 s on 16 vCPUs (AMD EPYC).", "r²SCAN+rVV10 single point on a slab in our DFT code, with a search for lower electronic states, 2 runs (118 to 133 atoms): 504 to 547 s each on 16 vCPUs (AMD EPYC).", "optB88-vdW single point on a slab in our DFT code, with a search for lower electronic states, 2 runs (118 to 133 atoms): 162 to 419 s each on 16 vCPUs (AMD EPYC, Intel Xeon).", "RPBE single point on a slab in our DFT code, with a search for lower electronic states, 2 runs (118 to 133 atoms): 99 to 149 s each on 16 vCPUs (AMD EPYC, Intel Xeon).", "rev-vdW-DF2 force constants of an adsorbate by finite differences in our DFT code, 3 runs (133 atoms): 1,431 to 4,276 s each on 16 vCPUs (AMD EPYC, Intel Xeon)."]}